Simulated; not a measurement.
{"formula": "AgPd2Te4", "space_group": "Fd-3m", "property": "electric field gradients and quadrupole couplings", "method": {"name": "r²SCAN+rVV10", "program": "our DFT code", "known_error": "In our tests on 74 crystals, 83 quadrupole couplings of various elements lay typically 10% from the measured ones, and within 25% four times in five, though small ones can be far off."}, "notes": ["The gradients are for atoms at rest. Vzz is the tensor's principal value of largest size. A coupling is the size of eQVzz/h, for the isotope's tabulated quadrupole moment Q (Stone, IAEA, INDC(NDS)-0833, 2021).", "Spin–orbit coupling is left out, which can move the gradients at and beside Te. In our tests it moved some heavy elements' by next to nothing, and Bi's in Bi₂Se₃ by over half.", "The gradient at Pd is what is left of large parts that cancel. In our repeats of gradients over 0.3 × 10²¹ V/m² that passed our other checks, our DFT code's and VASP's sizes differed by over a quarter at 3 of 36 sites of Pd and 12 of 55 of Pt."], "caution": "Some of these results are doubtful; see the notes after them.", "values": {"sites": {"Ag": {"Vzz_1e21_V_per_m2": 0.0}, "Pd": {"Vzz_1e21_V_per_m2": -2.47, "asymmetry": 0.0, "Vzz_axis": "along ⟨111⟩", "isotope": "105Pd", "quadrupole_coupling_size_MHz": 39.4, "highest_NQR_line_MHz": 11.8}, "Te": {"Vzz_1e21_V_per_m2": -0.21, "asymmetry": 0.0}}}, "structure": {"origin_choice": 2, "cell": {"a": 11.402}, "sites": [["Ag", "8a", 0.125, 0.125, 0.125], ["Pd", "16d", 0.5, 0.5, 0.5], ["Te", "32e", 0.2633, 0.2633, 0.2633]], "relaxed_in": "r²SCAN+rVV10", "starting_structure": "a calculated one from the Alexandria database"}, "ground_state": {"method": "r²SCAN+rVV10", "program": "our DFT code", "energy_above_hull_meV_per_atom": 72, "magnetic_order": "none"}, "notes_on_the_results": {"notes": ["Among the atoms of Pd, Vzz lies along 4 different directions.", "By Löwdin's projections, Pd's d orbitals hold 9.15 electrons, and dxy + dx²−y² − (dxz + dyz)/2 − dz² is +0.01, with z along the axis of Vzz. These counts move charge from anions to cations, so they compare only between sites with like neighbours, and to about 0.03 electron. A positive imbalance makes Vzz more positive, but uneven p orbitals, which aren't counted, often outweigh it.", "At Te, a coarser mesh of k-points may change the gradient by up to a quarter, or by 0.04 × 10²¹ V/m² where it is small."]}, "run_times": {"this_property": ["Our DFT code, r²SCAN+rVV10 single point with electric field gradients (14 atoms, 8×8×8 k-mesh): 13 s on 16 vCPUs (Intel Xeon).", "Our DFT code, r²SCAN+rVV10 single point with electric field gradients (14 atoms, 6×6×6 k-mesh): 30 s on 4 vCPUs (Intel Xeon).", "Our DFT code, r²SCAN+rVV10 single point (14 atoms, 6×6×6 k-mesh): 37 s on 4 vCPUs (Intel Xeon).", "Together these used 7.9 vCPU-minutes."]}}